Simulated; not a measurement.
{"formula": "Sr3AuIn3Ge2", "space_group": "P-62m", "property": "electric field gradients and quadrupole couplings", "method": {"name": "r²SCAN", "program": "dft", "known_error": "These runs use's own PAW data, which differ from the ground state's."}, "notes": ["The gradients are for atoms at rest. Vzz is the tensor's principal value of largest size. A coupling is the size of eQVzz/h, for the isotope's tabulated quadrupole moment Q (Stone, IAEA, INDC(NDS)-0833, 2021).", "Spin–orbit coupling is left out, which can move the gradients at and beside Au and In. In our tests it moved some heavy elements' by next to nothing, and Bi's in Bi₂Se₃ by over half."], "caution": "Some of these results are doubtful; see the notes after them.", "structure": {"cell": {"a": 7.626, "c": 4.665}, "sites": [["Sr", "3f", 0.4175, 0, 0], ["Au", "1a", 0, 0, 0], ["In", "3g", 0.7559, 0, 0.5], ["Ge", "2d", "1/3", "2/3", 0.5]], "relaxed_in": "r²SCAN", "starting_structure": "a calculated one from the Alexandria database"}, "values": {"sites": {"Sr": {"Vzz_1e21_V_per_m2": -1.51, "asymmetry": 0.93, "isotope": "87Sr", "quadrupole_coupling_size_MHz": 11.2, "highest_NQR_line_MHz": 1.72}, "Au": {"Vzz_1e21_V_per_m2": -2.16, "asymmetry": 0.0, "Vzz_axis": "along c", "isotope": "197Au", "quadrupole_coupling_size_MHz": 28.6, "highest_NQR_line_MHz": 14.3}, "In": {"Vzz_1e21_V_per_m2": -7.07, "asymmetry": 0.03, "isotope": "115In", "quadrupole_coupling_size_MHz": 132, "highest_NQR_line_MHz": 22.0}, "Ge": {"Vzz_1e21_V_per_m2": -16.6, "asymmetry": 0.0, "isotope": "73Ge", "quadrupole_coupling_size_MHz": 78.8, "highest_NQR_line_MHz": 13.1}}}, "ground_state": {"method": "r²SCAN", "program": "dft", "energy_above_hull_meV_per_atom": 18, "magnetic_order": "none"}, "notes_on_the_results": {"notes": ["By Löwdin's projections in the DFT code, Au's d orbitals hold 9.59 electrons, and dxy + dx²−y² − (dxz + dyz)/2 − dz² is +0.05, with z along the axis of Vzz. These counts move charge from anions to cations, so they compare only between sites with like neighbours, and to about 0.03 electron. A positive imbalance makes Vzz more positive, but uneven p orbitals, which aren't counted, often outweigh it.", "The gradient at Au is less sure than the known error says. Those of linear gold(I) were 11 to 38% too small, and those of square-planar gold(III) up to 1.9 mm/s off, most of all where the measured one is near zero.", "At Sr, In and Ge, a coarser mesh of k-points may change the gradient by up to a quarter, or by 0.04 × 10²¹ V/m² where it is small.", "Where the asymmetry is near 1, Vzz's sign and axis say little."]}, "run_times": {"this_property": ["r²SCAN single point with electric field gradients (9 atoms, 2,178 k-points): 2.6 min on 4 vCPUs (Intel Xeon).", "r²SCAN single point with electric field gradients on a coarser k-mesh as a check (9 atoms, 1,134 k-points): 43 s on 4 vCPUs (Intel Xeon).", "r²SCAN single point (9 atoms, 539 k-points): 41 s on 4 vCPUs (AMD EPYC).", "Together these used 16 vCPU-minutes."]}}